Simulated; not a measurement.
{"formula": "CrHBr4", "space_group": "C2/c", "property": "magnetic ground state among collinear orders", "method": {"name": "r²SCAN+U+rVV10 (U = 1 eV on Cr)", "program": "dft", "known_error": "On oxides and halides with a U in our tests, it told rightly whether a magnet has a net moment or is an antiferromagnet in 158 of 184, missed measured ordered moments by 0.3 μB on average, and gave an order to 10 of 11 that really have none. Its competing phases and elements may have used any of our builds. Put on one zero, their energies agreed within 0.13 meV per atom in nine of ten, but about one magnetic run in fifty ended in another state."}, "notes": ["The moments are spins alone, and a site's is that within a sphere whose radius is about 0.4 of its atom's shortest bond.", "A label such as Br1 counts that element's sites, in the structure's order.", "In our tests on five chlorides and bromides, the gap in r²SCAN with a U was up to 1.5 eV too narrow."], "caution": "Some of these results are doubtful; see the notes after them.", "structure": {"cell": {"a": 5.967, "b": 17.677, "c": 6.39, "beta": 93.62}, "sites": [["Cr", "4e", 0, 0.0508, 0.25], ["H", "4e", 0, 0.6457, 0.25], ["Br", "8f", 0.2337, 0.0498, 0.5886], ["Br", "8f", 0.2471, 0.1529, 0.1117]], "relaxed_in": "r²SCAN+U+rVV10 (U = 1 eV on Cr)", "starting_structure": "a calculated one from the Alexandria database"}, "values": {"magnetic_order": "ferromagnetic", "kind_of_order_is_decided_in_this_method": false, "net_moment_μB_per_formula_unit": 3.0, "magnetisation_T": 0.21, "site_moments_μB": {"Cr": 2.9, "Br1": -0.05}, "list_of_orders": [{"order": "parallel spins", "energy_meV_per_magnetic_atom": 0}, {"order": "spins opposed in none of the Cr–Cr pairs at 3.67 Å, all at 5.97 Å and half at 8.22 Å", "energy_meV_per_magnetic_atom": 0.0}, {"order": "spins opposed in none of the Cr–Cr pairs at 3.67 Å, none at 5.97 Å and all at 8.22 Å", "energy_meV_per_magnetic_atom": 0.1}, {"order": "spins opposed in half of the Cr–Cr pairs at 3.67 Å, all at 5.97 Å and all at 8.22 Å", "energy_meV_per_magnetic_atom": 8.6}, {"order": "spins opposed in all of the Cr–Cr pairs at 3.67 Å, all at 5.97 Å and half at 8.22 Å", "energy_meV_per_magnetic_atom": 15.7}]}, "ground_state": {"method": "r²SCAN+U+rVV10", "program": "dft", "energy_above_hull_meV_per_atom": 59}, "notes_on_the_results": {"notes": ["By their coarse meshes of k-points, the list's energies can be several meV off.", "The magnetic order is undecided, since the lowest states are too close to rank with confidence. One of them has opposed spins and no net moment, and the values are for another.", "This is the lowest state found from 12 collinear starts. The list's distances and energies, per Cr, are from rougher runs with fewer k-points, on the structure relaxed from parallel spins. With the full k-points, and relaxed only where that promised a gain, the best other state lies within 0.1 meV per Cr of it. The gap depends on the order: in r²SCAN+U+rVV10 and on the same k-points, another state, with opposed spins and no net moment, has a gap that is 0.22 eV wider. The list leaves out further states, from +8.7 up."]}}